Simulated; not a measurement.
{"material": "Ta(110) on Si₃N₄(0001) (α-silicon nitride structure)", "family": "metal films on ceramics with which they would react", "design": {"metal": "Ta(110)", "substrate": "alpha-Si3N4(0001)"}, "interface": "Ta(110) on Si₃N₄(0001) (α-silicon nitride structure)", "metal_structure": "bcc", "model": "A clean film on a clean face, at 0 K. It is strained to a common cell with at least six of its atoms to a layer, and never to a smaller one or a multiple of that, even where the two lattices match, so it usually meets the face at many different sites. The work of adhesion is the work to part them, or twice the metal's surface energy if that is less. The contact angle follows from it by the Young–Dupré equation.", "method": "r²SCAN+rVV10 with PAW at 450 eV, in the DFT code. The learned potential PET-MAD searched for the face's reconstruction and the film's placing, and DFT relaxed the lowest that it found, with the ceramic's lower half held and the film's outer layers rigid. There is no dipole correction. Each material's crystal and surface energy, and an insulator's band edges, were calculated once beforehand, and aren't among this design's timed runs.", "check_against_measurements": {"summary": "This method failed its check. On 45 pairs that would react, changes in the work of adhesion were 1.3 J/m² from those of liquid drops, mostly read at second hand, where 0.45 was allowed and predicting none gives 0.94. Under half of the large changes had the right sign. The drops' works were divided by 0.78, for temperature. A real drop lies on the products of its reaction, while this film lies on the unreacted crystal. The angle was not scored, and the height and any barrier are unchecked.", "properties": {}}, "known_limit": "The work to part is the strained film's, while the metal's surface energy is the unstrained one. The contact angle, the cap on the work of adhesion and any interface energy therefore mix the two, and may be biased where the strain changes the film's area by over 5%, as it does in this cell. The size of that bias wasn't calculated.", "work_of_adhesion_J_per_m2": 3.29, "work_to_part_J_per_m2": 3.29, "work_to_part_before_sides_relax_J_per_m2": 5.21, "work_to_part_by_PET_MAD_J_per_m2": 2.82, "given_back_as_sides_relax_J_per_m2": {"film": 0.11, "ceramic": 1.81}, "contact_angle_degrees": 81, "metal_surface_energy_J_per_m2": 2.86, "ceramic_surface_energy_mean_of_both_faces_J_per_m2": 2.71, "first_layer_above_highest_ceramic_atom_angstrom": 1.56, "first_layer_to_nearest_ceramic_atom": {"Ta–N": {"least_angstrom": 2.12, "mean_angstrom": 2.36, "film_atoms": 15, "film_atoms_near_the_least": 11, "near_means_within_angstrom": 0.35}, "Ta–Si": {"least_angstrom": 2.51, "mean_angstrom": 2.76, "film_atoms": 15, "film_atoms_near_the_least": 11, "near_means_within_angstrom": 0.35}}, "in_the_top_angstrom_of_a_cell_of_the_bare_face": "4 N and 3 Si", "area_angstrom2": 103.8, "film_principal_strains": [-0.0409, -0.0602], "angle_as_laid_between_film_shortest_in_plane_bond_and_face_shortest_repeat_degrees": 19.1, "k_mesh": [3, 2, 1], "electron_barrier_with_HSE06_edges_eV": 3.32, "ceramic_HSE06_gap_on_its_mesh_eV": 6.14, "barrier_range_over_the_middle_atoms_eV": 0.53, "barrier_definition": "The bulk's HSE06 conduction edge, lined up on the electrostatic potential at the slab's middle atoms, less the slab's r²SCAN+rVV10 Fermi level. The range is the span of those atoms' line-ups. That span is between single sites of a thin, relaxed slab, and isn't the mean's error. In 173 test designs the innermost atoms alone moved the mean by at most about 0.25 eV.", "bulk_HSE06_and_r2SCAN_edges_seconds_on_16_CPUs": 224, "crystals": ["Si₃N₄ is indexed in P31c, with a = 7.742 Å, c = 5.614 Å, as DFT relaxed it. It started from the Materials Project's entry mp-2245, which PET-MAD relaxed first."], "structure_relaxed_by_PET_MAD": {"cell_angstrom": [[-3.871, 6.705, 0.0], [-11.613, -6.705, 0.0], [0.0, 0.0, 30.44]], "elements": ["N", "N", "N", "N", "N", "N", "Si", "Si", "Si", "Si", "Si", "Si", "N", "N", "N", "N", "Si", "Si", "Si", "Si", "Si", "Si", "N", "N", "N", "N", "N", "N", "N", "N", "N", "N", "N", "N", "Si", "Si", "Si", "Si", "Si", "Si", "N", "N", "N", "N", "Si", "Si", "Si", "Si", "Si", "Si", "N", "N", "N", "N", "N", "N", "N", "N", "N", "N", "N", "N", "Si", "Si", "Si", "Si", "Si", "Si", "N", "N", "N", "N", "Si", "Si", "Si", "Si", "Si", "Si", "N", "N", "N", "N", "N", "N", "N", "N", "N", "N", "N", "N", "Si", "Si", "Si", "Si", "Si", "Si", "N", "N", "N", "N", "Si", "Si", "Si", "Si", "Si", "Si", "N", "N", "N", "N", "N", "N", "Ta", "Ta", "Ta", "Ta", "Ta", "Ta", "Ta", "Ta", "Ta", "Ta", "Ta", "Ta", "Ta", "Ta", "Ta", "Ta", "Ta", "Ta", "Ta", "Ta", "Ta", "Ta", "Ta", "Ta", "Ta", "Ta", "Ta", "Ta", "Ta", "Ta", "Ta", "Ta", "Ta", "Ta", "Ta", "Ta", "Ta", "Ta", "Ta", "Ta", "Ta", "Ta", "Ta", "Ta", "Ta", "Ta", "Ta", "Ta", "Ta", "Ta", "Ta", "Ta", "Ta", "Ta", "Ta", "Ta", "Ta", "Ta", "Ta", "Ta"], "positions_angstrom": [[-5.569, 2.568, 6.002], [-9.44, -4.137, 6.002], [-2.764, 0.285, 5.84], [-10.506, 0.285, 5.84], [-2.72, 3.748, 5.825], [-6.591, -2.956, 5.825], [-1.308, 0.948, 6.092], [-9.05, 0.948, 6.092], [-4.232, 3.606, 6.315], [-8.103, -3.099, 6.315], [-6.131, 0.968, 6.135], [-10.002, -5.737, 6.135], [-11.434, -6.125, 5.5], [-7.563, 0.58, 5.5], [-3.931, -2.194, 6.773], [-11.673, -2.194, 6.773], [-5.474, -2.934, 7.065], [-13.216, -2.934, 7.065], [-3.62, -0.48, 7.026], [-11.362, -0.48, 7.026], [-6.5, 3.534, 7.199], [-10.371, -3.171, 7.199], [-5.12, 4.563, 7.389], [-8.992, -2.142, 7.389], [-8.894, 2.123, 7.353], [-12.765, -4.582, 7.353], [-5.298, 0.027, 7.271], [-13.04, 0.027, 7.271], [-6.613, 2.628, 8.675], [-10.484, -4.077, 8.675], [-6.037, -2.318, 8.635], [-13.779, -2.318, 8.635], [-2.866, -0.332, 8.647], [-10.608, -0.332, 8.647], [-8.056, 1.694, 8.775], [-11.927, -5.011, 8.775], [-6.098, -0.595, 8.722], [-13.84, -0.595, 8.722], [-5.188, 5.599, 8.76], [-9.059, -1.106, 8.76], [-15.472, -0.001, 8.706], [-7.729, -0.001, 8.706], [-3.873, 2.236, 9.574], [-7.744, -4.469, 9.574], [-3.649, 0.549, 9.915], [-11.391, 0.549, 9.915], [-2.522, 3.27, 9.915], [-6.393, -3.435, 9.915], [-5.442, 2.886, 9.915], [-9.313, -3.819, 9.915], [-1.242, 2.114, 10.137], [-8.985, 2.114, 10.137], [-5.29, 0.019, 10.137], [-13.032, 0.019, 10.137], [-5.081, 4.572, 10.137], [-8.952, -2.133, 10.137], [-6.032, 2.314, 11.446], [-9.919, -4.399, 11.446], [-2.842, 0.309, 11.436], [-10.608, 0.324, 11.455], [-2.722, 4.065, 11.46], [-6.584, -2.621, 11.446], [-1.315, 1.12, 11.571], [-9.078, 1.126, 11.576], [-4.186, 4.989, 11.592], [-8.057, -1.7, 11.556], [-6.13, 0.588, 11.522], [-13.857, 0.575, 11.576], [-0.005, -0.011, 11.623], [-7.757, 0.008, 11.582], [-7.71, 4.437, 12.42], [-11.619, -2.232, 12.404], [-5.429, -2.893, 12.705], [-13.182, -2.899, 12.726], [-3.653, -0.568, 12.675], [-11.418, -0.538, 12.72], [-6.349, 3.414, 12.744], [-10.261, -3.264, 12.707], [-5.06, 4.55, 13.038], [-8.975, -2.118, 12.949], [-9.006, 2.122, 12.992], [-12.828, -4.592, 12.977], [-5.302, -0.056, 12.863], [-13.049, 0.011, 12.998], [-6.568, 2.489, 14.187], [-10.447, -4.119, 14.222], [-6.056, -2.273, 14.215], [-13.808, -2.284, 14.23], [-2.797, -0.279, 14.164], [-10.579, -0.277, 14.215], [-8.101, 1.71, 14.42], [-11.927, -5.008, 14.412], [-6.148, -0.56, 14.274], [-13.815, -0.569, 14.466], [-5.199, 5.544, 14.478], [-9.086, -1.128, 14.375], [-3.86, 6.696, 14.609], [-7.777, -0.001, 14.466], [-3.799, 2.28, 15.491], [-11.573, 2.25, 15.331], [-3.543, 0.444, 15.509], [-11.307, 0.524, 15.574], [-2.448, 3.424, 15.612], [-6.365, -3.339, 15.545], [-5.588, 2.061, 15.524], [-9.338, -3.826, 15.53], [-1.179, 2.202, 15.813], [-8.859, 2.236, 15.908], [-5.29, 0.277, 15.49], [-12.963, -0.08, 15.902], [-5.337, 4.946, 16.088], [-8.968, -2.114, 15.755], [-13.578, 4.29, 17.713], [-11.538, 2.474, 17.823], [-13.305, 7.48, 17.635], [-15.893, 2.976, 17.614], [-13.797, 1.147, 17.638], [-15.582, 6.068, 17.833], [-18.203, 1.572, 17.66], [-16.158, -0.195, 17.386], [-17.902, 4.824, 17.83], [-20.603, 0.162, 17.69], [-18.434, -1.526, 17.667], [-20.215, 3.434, 17.529], [-11.316, 5.53, 17.519], [-20.784, -2.883, 17.809], [-22.571, 2.09, 17.747], [-13.434, 5.863, 20.141], [-11.369, 4.09, 20.135], [-9.295, 2.267, 20.138], [-15.767, 4.493, 20.172], [-13.687, 2.712, 20.152], [-11.622, 0.94, 20.173], [-18.082, 3.145, 20.108], [-16.023, 1.367, 20.059], [-13.942, -0.376, 20.15], [-20.398, 1.838, 20.101], [-18.338, 0.042, 20.096], [-16.257, -1.733, 20.037], [-22.714, 0.475, 20.078], [-20.645, -1.296, 20.169], [-18.574, -3.086, 20.114], [-13.559, 4.285, 22.609], [-11.494, 2.497, 22.609], [-13.301, 7.414, 22.609], [-15.881, 2.944, 22.609], [-13.817, 1.156, 22.609], [-15.623, 6.073, 22.609], [-18.204, 1.603, 22.609], [-16.139, -0.185, 22.609], [-17.946, 4.732, 22.609], [-20.527, 0.262, 22.609], [-18.462, -1.526, 22.609], [-20.268, 3.391, 22.609], [-11.236, 5.626, 22.609], [-20.785, -2.867, 22.609], [-22.591, 2.05, 22.609], [-13.43, 5.85, 24.94], [-11.365, 4.062, 24.94], [-9.3, 2.274, 24.94], [-15.752, 4.509, 24.94], [-13.688, 2.721, 24.94], [-11.623, 0.933, 24.94], [-18.075, 3.168, 24.94], [-16.01, 1.38, 24.94], [-13.946, -0.408, 24.94], [-20.398, 1.827, 24.94], [-18.333, 0.039, 24.94], [-16.268, -1.749, 24.94], [-22.72, 0.486, 24.94], [-20.656, -1.302, 24.94], [-18.591, -3.09, 24.94]]}, "structure_relaxed_by_DFT": {"cell_angstrom": [[-3.871, 6.705, 0.0], [-11.613, -6.705, 0.0], [0.0, 0.0, 30.44]], "elements": ["N", "N", "N", "N", "N", "N", "Si", "Si", "Si", "Si", "Si", "Si", "N", "N", "N", "N", "Si", "Si", "Si", "Si", "Si", "Si", "N", "N", "N", "N", "N", "N", "N", "N", "N", "N", "N", "N", "Si", "Si", "Si", "Si", "Si", "Si", "N", "N", "N", "N", "Si", "Si", "Si", "Si", "Si", "Si", "N", "N", "N", "N", "N", "N", "N", "N", "N", "N", "N", "N", "Si", "Si", "Si", "Si", "Si", "Si", "N", "N", "N", "N", "Si", "Si", "Si", "Si", "Si", "Si", "N", "N", "N", "N", "N", "N", "N", "N", "N", "N", "N", "N", "Si", "Si", "Si", "Si", "Si", "Si", "N", "N", "N", "N", "Si", "Si", "Si", "Si", "Si", "Si", "N", "N", "N", "N", "N", "N", "Ta", "Ta", "Ta", "Ta", "Ta", "Ta", "Ta", "Ta", "Ta", "Ta", "Ta", "Ta", "Ta", "Ta", "Ta", "Ta", "Ta", "Ta", "Ta", "Ta", "Ta", "Ta", "Ta", "Ta", "Ta", "Ta", "Ta", "Ta", "Ta", "Ta", "Ta", "Ta", "Ta", "Ta", "Ta", "Ta", "Ta", "Ta", "Ta", "Ta", "Ta", "Ta", "Ta", "Ta", "Ta", "Ta", "Ta", "Ta", "Ta", "Ta", "Ta", "Ta", "Ta", "Ta", "Ta", "Ta", "Ta", "Ta", "Ta", "Ta"], "positions_angstrom": [[-5.569, 2.568, 6.002], [-9.44, -4.137, 6.002], [-2.764, 0.285, 5.84], [-10.506, 0.285, 5.84], [-2.72, 3.748, 5.825], [-6.591, -2.956, 5.825], [-1.308, 0.948, 6.092], [-9.05, 0.948, 6.092], [-4.232, 3.606, 6.315], [-8.103, -3.099, 6.315], [-6.131, 0.968, 6.135], [-10.002, -5.737, 6.135], [-11.434, -6.125, 5.5], [-7.563, 0.58, 5.5], [-3.931, -2.194, 6.773], [-11.673, -2.194, 6.773], [-5.474, -2.934, 7.065], [-13.216, -2.934, 7.065], [-3.62, -0.48, 7.026], [-11.362, -0.48, 7.026], [-6.5, 3.534, 7.199], [-10.371, -3.171, 7.199], [-5.12, 4.563, 7.389], [-8.992, -2.142, 7.389], [-8.894, 2.123, 7.353], [-12.765, -4.582, 7.353], [-5.298, 0.027, 7.271], [-13.04, 0.027, 7.271], [-6.613, 2.628, 8.675], [-10.484, -4.077, 8.675], [-6.037, -2.318, 8.635], [-13.779, -2.318, 8.635], [-2.866, -0.332, 8.647], [-10.608, -0.332, 8.647], [-8.056, 1.694, 8.775], [-11.927, -5.011, 8.775], [-6.098, -0.595, 8.722], [-13.84, -0.595, 8.722], [-5.188, 5.599, 8.76], [-9.059, -1.106, 8.76], [-15.472, -0.001, 8.706], [-7.729, -0.001, 8.706], [-3.873, 2.236, 9.574], [-7.744, -4.469, 9.574], [-3.649, 0.549, 9.915], [-11.391, 0.549, 9.915], [-2.522, 3.27, 9.915], [-6.393, -3.435, 9.915], [-5.442, 2.886, 9.915], [-9.313, -3.819, 9.915], [-1.242, 2.114, 10.137], [-8.985, 2.114, 10.137], [-5.29, 0.019, 10.137], [-13.032, 0.019, 10.137], [-5.081, 4.572, 10.137], [-8.952, -2.133, 10.137], [-6.041, 2.317, 11.439], [-9.927, -4.398, 11.436], [-2.838, 0.303, 11.428], [-10.6, 0.318, 11.442], [-2.719, 4.072, 11.449], [-6.579, -2.615, 11.437], [-1.315, 1.122, 11.57], [-9.077, 1.132, 11.581], [-4.19, 4.986, 11.596], [-8.056, -1.701, 11.556], [-6.127, 0.59, 11.525], [-13.855, 0.575, 11.574], [-0.004, -0.011, 11.601], [-7.756, 0.01, 11.573], [-7.71, 4.439, 12.422], [-11.618, -2.232, 12.392], [-5.43, -2.888, 12.706], [-13.181, -2.896, 12.718], [-3.647, -0.568, 12.676], [-11.41, -0.541, 12.71], [-6.352, 3.413, 12.749], [-10.264, -3.266, 12.703], [-5.06, 4.545, 13.038], [-8.975, -2.122, 12.939], [-9.009, 2.127, 12.994], [-12.83, -4.586, 12.967], [-5.294, -0.048, 12.857], [-13.035, 0.016, 12.981], [-6.576, 2.488, 14.182], [-10.449, -4.122, 14.208], [-6.061, -2.26, 14.2], [-13.804, -2.274, 14.211], [-2.784, -0.277, 14.154], [-10.567, -0.282, 14.196], [-8.114, 1.717, 14.442], [-11.932, -5.009, 14.409], [-6.144, -0.546, 14.272], [-13.807, -0.557, 14.452], [-5.182, 5.552, 14.488], [-9.078, -1.137, 14.372], [-3.847, 6.701, 14.553], [-7.777, 0.003, 14.464], [-3.802, 2.29, 15.47], [-11.555, 2.263, 15.245], [-3.517, 0.459, 15.498], [-11.276, 0.549, 15.548], [-2.447, 3.436, 15.603], [-6.388, -3.297, 15.549], [-5.585, 2.073, 15.525], [-9.329, -3.851, 15.508], [-1.21, 2.181, 15.798], [-8.858, 2.254, 15.938], [-5.268, 0.29, 15.468], [-12.95, -0.041, 15.88], [-5.314, 4.972, 16.106], [-8.955, -2.137, 15.74], [-13.605, 4.283, 17.691], [-11.549, 2.461, 17.832], [-13.372, 7.459, 17.637], [-15.926, 2.978, 17.613], [-13.813, 1.184, 17.634], [-15.632, 6.023, 17.766], [-18.208, 1.547, 17.64], [-16.151, -0.2, 17.497], [-17.929, 4.811, 17.776], [-20.646, 0.161, 17.657], [-18.438, -1.53, 17.649], [-20.236, 3.43, 17.569], [-11.344, 5.574, 17.536], [-20.804, -2.846, 17.773], [-22.596, 2.105, 17.707], [-13.436, 5.847, 20.139], [-11.39, 4.072, 20.148], [-9.315, 2.262, 20.146], [-15.778, 4.486, 20.181], [-13.713, 2.697, 20.143], [-11.636, 0.914, 20.18], [-18.1, 3.133, 20.12], [-16.037, 1.362, 20.079], [-13.969, -0.409, 20.152], [-20.419, 1.824, 20.116], [-18.355, 0.035, 20.106], [-16.284, -1.744, 20.067], [-22.726, 0.476, 20.096], [-20.668, -1.303, 20.161], [-18.598, -3.089, 20.143], [-13.575, 4.277, 22.575], [-11.51, 2.489, 22.575], [-13.316, 7.406, 22.575], [-15.897, 2.936, 22.575], [-13.833, 1.148, 22.575], [-15.639, 6.065, 22.575], [-18.22, 1.595, 22.575], [-16.155, -0.193, 22.575], [-17.962, 4.724, 22.575], [-20.542, 0.254, 22.575], [-18.478, -1.534, 22.575], [-20.284, 3.383, 22.575], [-11.252, 5.618, 22.575], [-20.801, -2.875, 22.575], [-22.607, 2.042, 22.575], [-13.446, 5.841, 24.905], [-11.381, 4.053, 24.905], [-9.316, 2.265, 24.905], [-15.768, 4.5, 24.905], [-13.704, 2.712, 24.905], [-11.639, 0.924, 24.905], [-18.091, 3.159, 24.905], [-16.026, 1.371, 24.905], [-13.962, -0.416, 24.905], [-20.414, 1.818, 24.905], [-18.349, 0.03, 24.905], [-16.284, -1.758, 24.905], [-22.736, 0.477, 24.905], [-20.672, -1.31, 24.905], [-18.607, -3.098, 24.905]]}, "notes_on_the_results": {"warnings": ["The ceramic's top, from which the height is taken, is at its highest N, and 0.53 Å above the bare face's. Of the atoms in its outer 1 Å, 7 of 10 N have risen by 0.17 to 1.46 Å, 6 of 6 Si have risen by 0.50 to 0.60 Å and 2 of 10 N have sunk by 0.10 to 0.14 Å. The rest have kept their heights within 0.1 Å.", "Relaxed from where they part, the two sides would give 3.74 J/m². The work to part is less, since a side lies lower when it's relaxed as it was first made.", "In every placing that PET-MAD tried, some atom left its layer, so this interface is not abrupt.", "By PET-MAD's energies of known phases, these two would react, by 0.44 eV an atom. This is their contact before any new phase has grown."]}, "run_times": ["search of a film's placings with PET-MAD (172 atoms): 138 s on 16 vCPUs (AMD EPYC).", "r²SCAN+rVV10 relaxation of a slab, 6 runs (60 to 172 atoms): 66 to 1,667 s each on 16 vCPUs (Intel Xeon).", "r²SCAN+rVV10 levels of a slab (172 atoms): 166 s on 16 vCPUs (Intel Xeon)."]}